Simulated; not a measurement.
{"formula": "Zn4SeS3", "space_group": "P-43m", "property": "a dopant's or impurity's charge states, levels and formation energy", "of": {"defect": "Pb on Zn's site"}, "series": ["Guests on Zn's site in Zn4SeS3 (P-43m)", "Pb on Zn's site in different crystals"], "results": {"r²SCAN": {"method": {"name": "r²SCAN supercell at one k-point, searched from several starting structures in PBEsol, corrected for its size, and set against HSE06's band edges, with the energies of the states that are stable or nearly so from a larger supercell of 96 atoms", "program": "VASP 6.6.1 for the supercells and the alignment of the band edges, and our DFT code for the host's permittivities, gap in HSE06 and competing phases, with our own scripts for the search, the relaxations and the size correction", "known_error": "As it's run here, against 16 measured levels of s and p elements on a site (12 in Si or Ge), this method was 0.09 eV off on average, or 7% of the gap (34% at worst), where guessing mid-gap is 31% off. That passed our mark. It gave no value for 2 more. The tests of the method as it's run here weren't blind: the calculation, and our rules for which values count, were refined after results on those cases had been seen, though nothing was fitted to them. Formation energies were checked only for 8 interstitial 3d metals in Si, and were 0.43 eV (16%) from measured ones on average, and mostly too low.", "formation_energies": "They are VASP's, all raised by 0.03 eV, which is our DFT code's difference from it on single points at a charge of 0, each with its own elements. That is because VASP's PAW files here are lighter."}, "values": {"host_band_gap_in_HSE06_eV": 3.03, "stable_charges": [2, 1, 0], "transition_levels": [{"charges": "+2/+1", "above_valence_band_eV": 0.48, "below_conduction_band_eV": 2.55}, {"charges": "+1/0", "above_valence_band_eV": 1.01, "below_conduction_band_eV": 2.02}], "formation_energy_with_fermi_level_at_valence_band_top_eV": {"+2": 0.17, "+1": 0.66, "0": 1.67, "-1": 5.16, "-2": 8.56}, "formation_energy_with_fermi_level_in_mid_gap_eV": 1.67, "growth_for_these_energies": {"favours_the_defect": "most", "chemical_potentials_from_elements_at_0_K_eV": {"Pb": 0.0, "Zn": -0.36}, "in_equilibrium_with": ["the phases into which the crystal would decompose, in its place", "solid PbSe from the Materials Project", "solid ZnSe from the Materials Project"]}, "unpaired_electrons": {"+2": 0, "+1": 1, "0": 0}, "capture_of_a_carrier": {"charge_before": 1, "captures": "electron", "zero_phonon_line_eV": 2.02, "relaxation_energy_eV": 0.37, "mean_phonon_energy_meV": 31, "huang_rhys_factor": 11.9, "classical_barrier_to_nonradiative_capture_eV": 1.82, "emission_peak_if_radiative_eV": 1.65, "emission_width_at_300_K_eV": 0.35}}, "bader_charges": {"method": "Bader's partition of r²SCAN's density in our DFT code, on VASP's structures and spins, in units of e. They are usually much smaller than formal charges.", "by_the_cell's_charge": {"+2": {"guest": 1.22, "atom_that_it_replaces": 0.93, "nearest_neighbours": [{"element": "Se", "count": 1, "mean_charge": -0.63, "in_the_perfect_crystal": -0.84}, {"element": "S", "count": 3, "mean_charge": -0.81, "in_the_perfect_crystal": -0.97}]}, "+1": {"guest": 1.07, "atom_that_it_replaces": 0.93, "nearest_neighbours": [{"element": "Se", "count": 1, "mean_charge": -0.74, "in_the_perfect_crystal": -0.84}, {"element": "S", "count": 3, "mean_charge": -0.88, "in_the_perfect_crystal": -0.97}]}, "0": {"guest": 0.98, "atom_that_it_replaces": 0.93, "nearest_neighbours": [{"element": "Se", "count": 1, "mean_charge": -0.83, "in_the_perfect_crystal": -0.84}, {"element": "S", "count": 3, "mean_charge": -0.99, "in_the_perfect_crystal": -0.97}]}}}, "second_code": {"method": "Our DFT code repeated the stable states in r²SCAN as single points on VASP's structures and spins, with its own PAW files and its own energies of the elements. It then searched each for a lower electronic state, with the spin free and the atoms held. The structures, the band edges, any change in a larger supercell and any hydrogen-like estimate are taken from the first calculation, so those aren't checked.", "levels_above_valence_band": {"(+2/+1)": {"VASP_eV": 0.48, "dft_eV": 0.51, "difference_as_percent_of_the_gap": 0.8}, "(+1/0)": {"VASP_eV": 1.01, "dft_eV": 1.02, "difference_as_percent_of_the_gap": 0.1}}, "formation_energy_from_the_elements_in_mid_gap": {"VASP_eV": 2.0, "dft_eV": 2.03, "difference_as_percent": 1.3}, "search_by_charge": {"+2": "It found no state more than 0.05 eV lower.", "+1": "It found no state more than 0.05 eV lower.", "0": "It found no state more than 0.05 eV lower."}}, "g0w0": {"method": "Our DFT code ran G₀W₀ from r²SCAN, without spin–orbit coupling, on the host's own cell, with a k-mesh of 3×3×3, and on the defect's closed shells, with the supercell's 48 sites and one k-point. A closed shell's quasiparticle gives the level with the atoms held, and our own code corrects that for the cell's size, taking its charge as a point. VASP's energy of the relaxation that follows is added where an electron leaves, and subtracted where one arrives. A level that takes several electrons at once is the mean of its steps. These levels weren't converged in the cell's size or checked against measurements, and a d or f level can depend strongly on the functional from which G₀W₀ starts.", "host's_gap_eV": 3.4, "levels": {"(+2/+1)": {"r²SCAN's_level_as_percent_of_HSE06's_gap": 16, "G₀W₀'s_level_above_its_valence_band_eV": 0.69, "as_percent_of_its_gap": 20, "steps": [{"from_charge": 2, "to_charge": 1, "G₀W₀'s_level_with_the_atoms_held_eV": 1.28, "r²SCAN's_relaxation_energy_eV": 0.61, "change_in_a_larger_supercell_eV": 0.02}]}, "(+1/0)": {"r²SCAN's_level_as_percent_of_HSE06's_gap": 33, "G₀W₀'s_level_above_its_valence_band_eV": 1.15, "as_percent_of_its_gap": 34, "steps": [{"from_charge": 0, "to_charge": 1, "G₀W₀'s_level_with_the_atoms_held_eV": 0.79, "r²SCAN's_relaxation_energy_eV": 0.37, "change_in_a_larger_supercell_eV": -0.01}]}}}}, "HSE06": {"method": {"name": "HSE06 supercell at one k-point, with the atoms relaxed from where r²SCAN left them after a search in PBEsol, and corrected for its size, with r²SCAN's changes of energy in a larger supercell of 96 atoms", "program": "Our DFT code, after the semilocal runs in VASP 6.6.1, with our own scripts for the search, the relaxations and the size correction", "known_error": "As it's run here, against 18 measured levels of s and p elements on a site (13 in Si or Ge), this method was 0.08 eV off on average, or 9% of the gap (36% at worst), and mostly too high, where guessing mid-gap is 32% off. That passed our mark. The tests of the method as it's run here weren't blind: the calculation, and our rules for which values count, were refined after results on those cases had been seen, though nothing was fitted to them."}, "values": {"host_band_gap_eV": 3.03, "stable_charges": [2, 1, 0], "transition_levels": [{"charges": "+2/+1", "above_valence_band_eV": 0.6, "below_conduction_band_eV": 2.43}, {"charges": "+1/0", "above_valence_band_eV": 1.02, "below_conduction_band_eV": 2.01}]}}, "DD-RSH-CAM": {"method": {"name": "DD-RSH-CAM supercell at one k-point, with the atoms relaxed from where r²SCAN left them after a search in PBEsol, and corrected for its size, with r²SCAN's changes of energy in a larger supercell of 96 atoms", "program": "Our DFT code, after the semilocal runs in VASP 6.6.1, with our own scripts for the search, the relaxations and the size correction", "known_error": "As it's run here, against 16 measured levels of s and p elements on a site (13 in Si or Ge), this method was 0.10 eV off on average, or 10% of the gap (42% at worst), and mostly too high, where guessing mid-gap is 31% off. That passed our mark. It gave no value for 2 more. The tests of the method as it's run here weren't blind: the calculation, and our rules for which values count, were refined after results on those cases had been seen, though nothing was fitted to them."}, "values": {"host_band_gap_eV": 3.71, "stable_charges": [2, 1, 0], "transition_levels": [{"charges": "+2/+1", "above_valence_band_eV": 1.07, "below_conduction_band_eV": 2.64}, {"charges": "+1/0", "above_valence_band_eV": 1.45, "below_conduction_band_eV": 2.25}], "capture_of_a_carrier": {"charge_before": 1, "captures": "electron", "zero_phonon_line_eV": 2.25, "relaxation_energy_eV": 0.52, "mean_phonon_energy_meV": 33, "huang_rhys_factor": 15.7, "classical_barrier_to_nonradiative_capture_eV": 1.45, "emission_peak_if_radiative_eV": 1.73, "emission_width_at_300_K_eV": 0.41}}}}, "formation_energy_from_the_elements_in_mid_gap": {"about": "The guest comes from its element at 0 K, and any atom that it replaces returns to its own, so no compound limits their chemical potentials. The Fermi level is in the middle of HSE06's gap, and each method has its own lowest charge there. The elements have r²SCAN's structures and magnetic orders in each method, but for weak moments and moves worth under 0.05 eV, and any change that r²SCAN found in a larger supercell is added in each. Unless it's noted otherwise, the r²SCAN and rev-vdW-DF2 values are VASP's, shifted by our DFT code's difference from it on single points in r²SCAN. The HSE06 value comes from the same code and supercells as its levels, with no dispersion forces. The rev-vdW-DF2 value comes from single points in VASP on r²SCAN's structures and spins, at each charge within 0.5 eV of the lowest in r²SCAN. HSE06's and rev-vdW-DF2's formation energies haven't been checked against measurements.", "r²SCAN": {"program": "VASP, shifted towards our DFT code", "charge": 0, "energy_eV": 2.03}, "HSE06": {"program": "our DFT code", "charge": 0, "energy_eV": 2.33, "by_charge_with_fermi_level_at_valence_band_top_eV": {"+2": 0.71, "+1": 1.32, "0": 2.33}}, "rev-vdW-DF2": {"program": "VASP, shifted towards our DFT code", "charge": 0, "energy_eV": 1.99}, "agreement": {"on_the_sign": "they agree", "spread_eV": 0.34, "spread_as_percent_of_the_mean_size": 16}}, "explaining_quantities": {"about": "These are for the first supercell, and the charges that came out stable, except those whose energy is only an estimate. Each functional relaxes from the last one's structure, and stops once it's predicted to gain under 8 meV more (16 in r²SCAN, after its first step), so distances may be a few hundredths of an Å off its own minimum, or still the last one's. One k-point can split bonds that should be equal, by as much as 6% for a soft centre in a narrow gap, and so a splitting of that size doesn't show a real distortion. A guest's move off its site may be false too. Orbitals are Kohn–Sham ones at the supercell's one k-point, which misses the band edges, and count from that functional's own valence-band top with no correction for the cell's charge, so they aren't transition levels. The nearest atoms needn't all be bonded.", "host_band_edges_on_r²SCAN's_structure_with_the_mean_potentials_aligned": {"r²SCAN": {"valence_band_top_eV": 0.0, "conduction_band_bottom_eV": 2.4}, "HSE06": {"valence_band_top_eV": -0.42, "conduction_band_bottom_eV": 2.62}}, "host_static_permittivity_in_r²SCAN_principal_values": [8.8, 8.8, 8.8], "r²SCAN": {"moments_and_shares": "within VASP's atomic spheres", "nearest_atoms_of_the_replaced_atom_Å": {"S": [2.34, 2.34, 2.34], "Se": [2.42]}, "by_charge": {"+2": {"nearest_atoms_Å": {"S": [2.51, 2.51, 2.52], "Se": [2.57]}, "guest_off_its_site_Å": 0.07, "largest_move_of_a_host_atom_Å": 0.22, "the_cell's_moment_μB": 0, "highest_filled_orbital": {"eV": -0.6, "percent_on_the_guest": 0}, "lowest_empty_orbital": {"eV": 0.86, "percent_on_the_guest": 26}}, "+1": {"no_atom_moved_in_this_functional": true, "nearest_atoms_Å": {"S": [2.66, 2.66, 2.67], "Se": [2.73]}, "guest_off_its_site_Å": 0.02, "largest_move_of_a_host_atom_Å": 0.33, "the_cell's_moment_μB": 1, "moment_on_the_guest_μB": 0.12, "highest_filled_orbital": {"eV": 0.39, "percent_on_the_guest": 21}, "lowest_empty_orbital": {"eV": 0.89, "percent_on_the_guest": 22}}, "0": {"no_atom_moved_in_this_functional": true, "nearest_atoms_Å": {"S": [2.75, 2.75, 2.76], "Se": [2.81]}, "guest_off_its_site_Å": 0.28, "largest_move_of_a_host_atom_Å": 0.5, "the_cell's_moment_μB": 0, "highest_filled_orbital": {"eV": 0.67, "percent_on_the_guest": 19}, "lowest_empty_orbital": {"eV": 3.3, "percent_on_the_guest": 31}}}}, "HSE06": {"moments_and_shares": "Hirshfeld's and Voronoi's, in our DFT code", "nearest_atoms_of_the_replaced_atom_Å": {"S": [2.34, 2.34, 2.34], "Se": [2.42]}, "by_charge": {"+2": {"nearest_atoms_Å": {"S": [2.5, 2.5, 2.51], "Se": [2.6]}, "guest_off_its_site_Å": 0.06, "largest_move_of_a_host_atom_Å": 0.24, "the_cell's_moment_μB": 0, "highest_filled_orbital": {"eV": -0.63, "percent_on_the_guest": 0}, "lowest_empty_orbital": {"eV": 1.56, "percent_on_the_guest": 21}}, "+1": {"nearest_atoms_Å": {"S": [2.64, 2.64, 2.64], "Se": [2.71]}, "guest_off_its_site_Å": 0.02, "largest_move_of_a_host_atom_Å": 0.3, "the_cell's_moment_μB": 1, "moment_on_the_guest_μB": 0.14, "highest_filled_orbital": {"eV": 0.63, "percent_on_the_guest": 18}, "lowest_empty_orbital": {"eV": 1.57, "percent_on_the_guest": 19}}, "0": {"nearest_atoms_Å": {"S": [2.73, 2.73, 2.75], "Se": [2.8]}, "guest_off_its_site_Å": 0.29, "largest_move_of_a_host_atom_Å": 0.5, "the_cell's_moment_μB": 0, "highest_filled_orbital": {"eV": 0.83, "percent_on_the_guest": 16}, "lowest_empty_orbital": {"eV": 3.92, "percent_on_the_guest": 26}}}}, "DD-RSH-CAM": {"moments_and_shares": "Hirshfeld's and Voronoi's, in our DFT code", "nearest_atoms_of_the_replaced_atom_Å": {"S": [2.34, 2.34, 2.34], "Se": [2.42]}, "by_charge": {"+2": {"nearest_atoms_Å": {"S": [2.49, 2.5, 2.5], "Se": [2.57]}, "guest_off_its_site_Å": 0.07, "largest_move_of_a_host_atom_Å": 0.21, "the_cell's_moment_μB": 0, "highest_filled_orbital": {"eV": -0.63, "percent_on_the_guest": 0}, "lowest_empty_orbital": {"eV": 2.29, "percent_on_the_guest": 22}}, "+1": {"nearest_atoms_Å": {"S": [2.62, 2.62, 2.62], "Se": [2.68]}, "guest_off_its_site_Å": 0.03, "largest_move_of_a_host_atom_Å": 0.29, "the_cell's_moment_μB": 1, "moment_on_the_guest_μB": 0.15, "highest_filled_orbital": {"eV": 0.88, "percent_on_the_guest": 20}, "lowest_empty_orbital": {"eV": 2.32, "percent_on_the_guest": 20}}, "0": {"nearest_atoms_Å": {"S": [2.72, 2.72, 2.74], "Se": [2.8]}, "guest_off_its_site_Å": 0.34, "largest_move_of_a_host_atom_Å": 0.5, "the_cell's_moment_μB": 0, "highest_filled_orbital": {"eV": 1.03, "percent_on_the_guest": 18}, "lowest_empty_orbital": {"eV": 4.5, "percent_on_the_guest": 27}}}}}, "structure": {"host": {"relaxed_in": "r²SCAN", "relaxed_by": "our DFT code", "cell": {"a": 5.459}, "sites": [["Zn", "4e", 0.2564, 0.2564, 0.2564], ["Se", "1a", 0, 0, 0], ["S", "3c", 0, 0.5, 0.5]], "starting_structure": "an ordered model of a disordered alloy, made by putting other elements into a structure from the Materials Project or the Crystallography Open Database and relaxing it with the learned potential PET-OMat"}, "defect_in_r²SCAN": {"supercell_vectors_Å": [[-5.459, -5.459, 5.459], [-5.459, 5.459, 5.459], [-5.459, 0.0, -10.918]], "the_16_nearest_atoms_from_the_guest_by_charge_Å": {"+2": [["S", 1.46, -1.43, 1.45], ["S", -1.43, 1.46, 1.46], ["S", 1.47, 1.46, -1.44], ["Se", -1.49, -1.47, -1.49], ["Zn", 2.78, 0.11, 2.77], ["Zn", 0.11, 2.78, 2.77], ["Zn", 2.78, 2.78, 0.11], ["Zn", -2.83, -0.01, 2.75], ["Zn", -0.01, 2.76, -2.82], ["Zn", -2.83, 2.76, -0.02], ["Zn", 2.77, -0.01, -2.83], ["Zn", 0.02, -2.83, 2.77], ["Zn", 2.77, -2.83, 0.01], ["Zn", -2.83, -2.84, 0.09], ["Zn", 0.09, -2.84, -2.84], ["Zn", -2.86, 0.11, -2.85]], "+1": [["S", -1.59, 1.52, 1.49], ["S", 1.5, 1.51, -1.6], ["S", 1.51, -1.6, 1.5], ["Se", -1.57, -1.57, -1.58], ["Zn", 0.03, 2.72, 2.72], ["Zn", 2.73, 2.72, 0.02], ["Zn", 2.73, 0.01, 2.72], ["Zn", -2.87, -0.03, 2.7], ["Zn", 2.72, -0.03, -2.87], ["Zn", -2.88, 2.72, -0.05], ["Zn", -0.04, 2.72, -2.89], ["Zn", 2.73, -2.9, -0.02], ["Zn", -0.01, -2.9, 2.73], ["Zn", -2.87, -2.87, 0.02], ["Zn", 0.03, -2.88, -2.87], ["Zn", -2.87, 0.03, -2.88]], "0": [["S", -1.87, 1.46, 1.39], ["S", 1.39, 1.46, -1.87], ["S", 1.43, -1.88, 1.42], ["Se", -1.63, -1.6, -1.64], ["Zn", 2.56, -0.18, 2.55], ["Zn", -0.2, 2.58, 2.55], ["Zn", 2.56, 2.59, -0.2], ["Zn", 2.55, -0.15, -3.03], ["Zn", -3.04, -0.16, 2.53], ["Zn", -0.16, -3.06, 2.58], ["Zn", 2.58, -3.06, -0.18], ["Zn", -3.07, 2.61, -0.2], ["Zn", -0.2, 2.61, -3.08], ["Zn", -2.97, -2.96, -0.16], ["Zn", -0.15, -2.96, -2.98], ["S", 1.17, 1.2, 3.86]]}}}, "notes": {"on all the methods": ["Charges from +2 to −4 were calculated, in a supercell of 48 atoms whose images lie 9.5 Å apart. There, at one mean-value k-point, away from Γ, VASP relaxed 55 defect structures with PBEsol, and then, with r²SCAN, the best at each charge that the defect held. A relaxation stops, often at its first step in the second functional, once it is predicted to gain under 4 meV more in the first or 8 meV in the second (16 after its first step), and that gain is counted. One that runs out of steps may have up to 50 meV left. The size correction (after Kumagai and Oba) uses a static permittivity of 8.8. Of the structures in PBEsol, 16 began from random distortions, at charges of +2, +1, 0 and −1. Where PBEsol left other forms near the best there, the lowest few were relaxed in r²SCAN too. Last, twelve in PBEsol began from the best structure of a nearby charge. That stage found no clearly lower state that is counted.", "At a charge of −4 at least one starting structure didn't settle, or moved atoms too far out for this cell, and is left out. Spin–orbit coupling is left out, and could move a level in the 6p shell of Pb by half an eV or more, though hardly one in its 6s shell.", "Only the nearest neighbours are listed, so longer bonds may be left out.", "Every value leaves out spin–orbit coupling, which in r²SCAN narrows the host's gap by 0.05 eV (2%).", "The host was relaxed with its symmetry kept. On a coarser k-mesh that both codes took, VASP's gap with the supercell's PAW files differs from our DFT code's in HSE06 by −0.020 eV (−0.7%), and in DD-RSH-CAM by −0.018 eV (−0.5%).", "DD-RSH-CAM's share of exact exchange comes from the electronic permittivity in r²SCAN, and wasn't made self-consistent. Fitted to the screening in the random-phase approximation on r²SCAN's bands, its inverse range is 1.28 Å⁻¹.", "The search can still miss a lower structure. In 91 settled defects of a random sample, twelve further random starting structures at each charge that they held lowered the least energy at some Fermi level by over 0.1 eV in 11, in r²SCAN's first supercell. The median of those falls was 0.4 eV (17% of the gap), and the largest 1.9 eV. Counting unstable charges too, 27 of 424 states fell by over 0.1 eV. This record's values include no such further random structures.", "To scale any error here, 0.1 eV is 3.3% of this crystal's gap in HSE06. The tests and other runs of ours that the methods' notes cite mostly used earlier builds of the programs."], "on r²SCAN": ["Aligned by the mean electrostatic potential, HSE06's valence-band top lies 0.42 eV below r²SCAN's, and its conduction-band bottom 0.22 eV above r²SCAN's, whose gap is 2.40 eV with the supercell's settings. Unless it is said below, a deep level stays put while those edges move, so its depth changes by that edge's shift.", "With r²SCAN, VASP also relaxed the states that are stable or nearly so in a larger supercell, of 96 atoms whose images lie 13.4 Å apart, and corrected them likewise. That changed their energies by −0.06 eV at +2, −0.03 eV at +1 and −0.05 eV at 0. The results include those changes, while the structures and the relaxation that follows a capture are the first cell's. Any other charge takes the change of the nearest one that was repeated. Counting from the valence-band top, the first cell alone gave (+2/+1) at 0.46 eV; (+1/0) at 1.03 eV.", "No negative state was found to be stable in the gap (though the crossing (0/−1) lies only 0.45 eV inside the conduction band).", "At a charge of +2, it has 3 S at 2.51 Å and 1 Se at 2.57 Å, where Zn had 3 S at 2.34 Å and 1 Se at 2.42 Å. At a charge of +1, with one unpaired electron and 88% of the atoms' spin on three S, one Se and one Pb, it has 3 S at 2.66 Å and 1 Se at 2.73 Å, where Zn had 3 S at 2.34 Å and 1 Se at 2.42 Å. At a charge of 0, it has 3 S at 2.75 Å and 1 Se at 2.81 Å, where Zn had 3 S at 2.34 Å and 1 Se at 2.42 Å, and lies 0.3 Å off the site.", "These energies put the crystal 8 meV per atom above its competing phases of other formulas, which is within the functional's error, so it is taken as level with them, which narrows the chemical potentials' range or fixes them.", "At a charge of +1 the defect can capture an electron from the conduction-band bottom, which frees 2.02 eV. The atoms then move, by 4.5 amu^½ Å in mass-weighted distance, and give 0.37 eV to phonons, so the emission peaks at 1.65 eV. Of that relaxation, 0.11 eV is the correction for the cell's size, mostly for the ions' polarisation beyond it. The motion and its forces are only those within the cell. By the forces that set off that motion, the phonons' mean energy is 31 meV, and so the Huang–Rhys factor is 12. That makes the band 0.25 eV wide at half its height in the cold, and 0.35 eV at 300 K. The two states' parabolas cross 1.8 eV up, which is the classical barrier to capture without light. Any error in HSE06's gap passes into these energies. Stiff modes rule the phonons' mean energy, so the Huang–Rhys factor is a lower bound. In our tests of an earlier version of this method in GaN, emission peaks were 0.15 to 0.9 eV too low, or 4 to 26% of its gap.", "With the Fermi level at the valence-band top, the formation energy is 12.99 eV at a charge of −3 and 16.85 eV at −4. By these runs those charges are never stable, and in a larger cell the defect may not keep them.", "HSE06 often makes so wide a gap too narrow, by a few tenths of an eV or, in the widest, by over 2 eV, so levels may lie further from one edge or both than is given, and one just inside the true gap may be missed. The edges' error also passes into the formation energies of charged states, and of those with a shallow or localised carrier.", "The chemical potentials rest on energies at 0 K in r²SCAN, by our DFT code, of the elements, the host and any competing phases, each relaxed within its symmetry and searched for lower magnetic states in small cells. Those phases were picked from lists of known and predicted crystals by earlier calculations and learned potentials' estimates, so one may have been missed. Unmeasured cells that seem to be only the host with a little of the guest weren't counted.", "The formation energy depends only on the difference between the two chemical potentials, and other pairs may give the same."], "on HSE06": ["Our DFT code then relaxed the perfect cell and seven of the defect's structures in HSE06, on the same lattice. The perfect cell's atoms hardly moved. The valence-band top and the gap of 3.03 eV are HSE06's by our DFT code for the crystal's own cell, whose atoms were relaxed likewise, but on a k-mesh and with its symmetry kept. That hardly changed the gap.", "At each structure's end our DFT code searched for a lower electronic state, with the net spin free. The atoms were held in that search, so it can miss a state that is lower only once they have moved. For the states that count it found none more than 0.03 eV lower.", "With r²SCAN, VASP also relaxed the states that are stable or nearly so in a larger supercell, of 96 atoms whose images lie 13.4 Å apart, and corrected them likewise. That changed their energies by −0.06 eV at +2, −0.03 eV at +1 and −0.05 eV at 0. HSE06 wasn't run in that cell, and its energies at those charges are given the same changes. Any other charge takes the change of the nearest one that was repeated.", "No negative state was found to be stable in the gap (though the crossing (0/−1) lies only 0.49 eV inside the conduction band).", "Counting from the valence-band top, the study from r²SCAN's energies, in the same gap, has (+2/+1) at 0.48 eV; (+1/0) at 1.01 eV.", "At a charge of +2, it has 3 S at 2.50 Å and 1 Se at 2.60 Å, where Zn had 3 S at 2.34 Å and 1 Se at 2.42 Å. At a charge of +1, with one unpaired electron and 84% of the atoms' spin on three S, one Se and one Pb, it has 3 S at 2.64 Å and 1 Se at 2.71 Å, where Zn had 3 S at 2.34 Å and 1 Se at 2.42 Å. At a charge of 0, it has 3 S at 2.74 Å and 1 Se at 2.80 Å, where Zn had 3 S at 2.34 Å and 1 Se at 2.42 Å, and lies 0.3 Å off the site.", "The defect's own relaxation in HSE06 gained 0.01 eV at +2, 0.02 eV at +1, 0.01 eV at 0, 0.01 eV at −1, 0.02 eV at −2, 0.02 eV at −3 and 0.03 eV at −4.", "Of that relaxation, 0.12 eV is the correction for the cell's size, mostly for the ions' polarisation beyond it. The motion and its forces are only those within the cell. By the forces that set off that motion, the phonons' mean energy is 33 meV, and so the Huang–Rhys factor is 13. That makes the band 0.28 eV wide at half its height in the cold, and 0.37 eV at 300 K. The two states' parabolas cross 1.5 eV up, which is the classical barrier to capture without light. Any error in HSE06's gap passes into these energies. Stiff modes rule the phonons' mean energy, so the Huang–Rhys factor is a lower bound. This hybrid's light, as it's calculated here, wasn't checked against measurement.", "HSE06 often makes so wide a gap too narrow, by a few tenths of an eV or, in the widest, by over 2 eV, so levels may lie further from one edge or both than is given, and one just inside the true gap may be missed."], "on DD-RSH-CAM": ["Our DFT code then relaxed the perfect cell and seven of the defect's structures in DD-RSH-CAM, on the same lattice. The perfect cell's atoms hardly moved. The valence-band top and the gap of 3.71 eV are DD-RSH-CAM's by our DFT code for the crystal's own cell, whose atoms were relaxed likewise, but on a k-mesh and with its symmetry kept. That widened the gap by 0.01 eV. DD-RSH-CAM's share of exact exchange falls from 100% at short range to 18% at long range, which is the inverse of the crystal's electronic permittivity, and is half way between at 0.4 Å.", "At each structure's end our DFT code searched for a lower electronic state, with the net spin free. The atoms were held in that search, so it can miss a state that is lower only once they have moved. For the states that count it found none more than 0.03 eV lower.", "With r²SCAN, VASP also relaxed the states that are stable or nearly so in a larger supercell, of 96 atoms whose images lie 13.4 Å apart, and corrected them likewise. That changed their energies by −0.06 eV at +2, −0.03 eV at +1 and −0.05 eV at 0. DD-RSH-CAM wasn't run in that cell, and its energies at those charges are given the same changes. Any other charge takes the change of the nearest one that was repeated.", "As the Fermi level rises through the gap, the defect's charge goes from +2 to +1, then 0. (+2/+1) lies 1.07 eV above the valence-band top and 2.64 eV below the conduction-band bottom. (+1/0) lies 1.45 eV above the valence-band top and 2.25 eV below the conduction-band bottom. No negative state was found to be stable in the gap (though the crossing (0/−1) lies only 0.22 eV inside the conduction band).", "Counting from the valence-band top, the study from r²SCAN's energies, in HSE06's gap of 3.0 eV, has (+2/+1) at 0.48 eV; (+1/0) at 1.01 eV. That puts (+2/+1) 2.55 eV and (+1/0) 2.02 eV below HSE06's conduction-band bottom.", "At a charge of +2, it has 3 S at 2.50 Å and 1 Se at 2.57 Å, where Zn had 3 S at 2.34 Å and 1 Se at 2.42 Å. At a charge of +1, with one unpaired electron and 85% of the atoms' spin on three S, one Se and one Pb, it has 3 S at 2.62 Å and 1 Se at 2.68 Å, where Zn had 3 S at 2.34 Å and 1 Se at 2.42 Å. At a charge of 0, it has 3 S at 2.73 Å and 1 Se at 2.80 Å, where Zn had 3 S at 2.34 Å and 1 Se at 2.42 Å, and lies 0.3 Å off the site.", "At a charge of −2 it can rearrange, but the best such structure that was found misses being stable by 0.51 eV where it comes nearest: it has 3 S at 2.76 to 2.80 Å, 2 Zn at 2.88 to 2.94 Å and 1 Se at 3.11 Å, where Zn had 3 S at 2.34 Å and 1 Se at 2.42 Å, and lies 0.5 Å off the site.", "The defect's own relaxation in DD-RSH-CAM gained 0.01 eV at +2, 0.03 eV at +1, 0.02 eV at 0, 0.02 eV at −1, 0.07 eV at −2, 0.10 eV at −3 and 0.12 eV at −4.", "At a charge of +1 the defect can capture an electron from the conduction-band bottom, which frees 2.25 eV. The atoms then move, by 5.2 amu^½ Å in mass-weighted distance, and give 0.52 eV to phonons, so the emission peaks at 1.73 eV. Of that relaxation, 0.12 eV is the correction for the cell's size, mostly for the ions' polarisation beyond it. The motion and its forces are only those within the cell. By the forces that set off that motion, the phonons' mean energy is 33 meV, and so the Huang–Rhys factor is 16. That makes the band 0.31 eV wide at half its height in the cold, and 0.41 eV at 300 K. The two states' parabolas cross 1.5 eV up, which is the classical barrier to capture without light. Any error in DD-RSH-CAM's gap passes into these energies. Stiff modes rule the phonons' mean energy, so the Huang–Rhys factor is a lower bound. This hybrid's light, as it's calculated here, wasn't checked against measurement."]}, "run_times": ["HSE06 single point, with a search for lower states, in our DFT code, 2 runs (48 atoms): 48 to 111 s each on 8 vCPUs (AMD EPYC).", "HSE06 relaxation, with a search for lower states, in our DFT code, 8 runs (48 atoms): 55 to 792 s each on 8 vCPUs (AMD EPYC, Intel Xeon).", "HSE06 band edges of the host in our DFT code (8 atoms): 5 s on 16 vCPUs (AMD EPYC).", "HSE06 relaxation of the host's own cell in our DFT code (8 atoms): 12 s on 8 vCPUs (AMD EPYC).", "HSE06 band edges of the host in our DFT code (8 atoms): 9 s on 8 vCPUs (AMD EPYC).", "DD-RSH-CAM single point, with a search for lower states, in our DFT code, 2 runs (48 atoms): 63 to 128 s each on 8 vCPUs (AMD EPYC).", "DD-RSH-CAM relaxation, with a search for lower states, in our DFT code, 8 runs (48 atoms): 63 to 1,223 s each on 8 vCPUs (AMD EPYC, Intel Xeon).", "DD-RSH-CAM band edges of the host in our DFT code (8 atoms): 8 s on 16 vCPUs (AMD EPYC).", "DD-RSH-CAM relaxation of the host's own cell in our DFT code (8 atoms): 11 s on 8 vCPUs (AMD EPYC).", "DD-RSH-CAM band edges of the host in our DFT code (8 atoms): 12 s on 8 vCPUs (AMD EPYC).", "HSE06 single point of a reference in our DFT code, 2 runs (1 to 2 atoms): 15 s each on 8 vCPUs (AMD EPYC).", "r²SCAN single point, with a search for lower states, in our DFT code, 4 runs (48 atoms): 29 to 128 s each on 8 vCPUs (AMD EPYC, Intel Xeon).", "r²SCAN single point of a reference in our DFT code, 2 runs (1 to 2 atoms): 4 s each on 8 vCPUs (AMD EPYC).", "G₀W₀ of the host in our DFT code (8 atoms): 8 s on 16 vCPUs (AMD EPYC).", "G₀W₀ of a doped supercell in our DFT code, 2 runs (48 atoms): 37 to 40 s each on 16 vCPUs (AMD EPYC)."]}